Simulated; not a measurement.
{"subject": "A step of wet etching: the Si–H bond of Si–H on the dimer of a nine-atom cage cut from Si(100) and capped with H, attacked in water by water, helped by H₃PO₄, with 3 further water molecules", "context": "The cluster is a free molecule that stands for one site of silicon, with no lattice to hold it. The etchant is met in hot phosphoric acid. Clusters and etchants are crossed systematically, so this needn't be a workable etch, and one step's rate isn't a film's etch rate.", "cluster_smiles": "[SiH2]1[SiH]2[SiH2][SiH]3[SiH2][SiH]1[SiH2][Si:1]3([H:2])[SiH2]2", "etchant_smiles": "[OH2:3].OP(O)(O)=O", "numbered_atoms": "1 is the centre, 2 leaves it, and 3 or an atom like it attacks. Protons on N, O, S and halogens are free to move, so the names are of the starting forms.", "total_charge": 0, "method": {"search": "A learned potential (OrbMol-v2), with a correction for the solvent that we fitted to DFT, searched at random for the complexes, intermediates and saddles, with protons passing directly or by way of the other molecules. It kept only paths on which the named etchant breaks the named bond, though a water may bind the centre too, and which leave the cluster's other bonds whole. So an attack by another of the molecules, on another bond or on a capping group may be faster. Most of that search ran on a quicker network that we taught to copy the potential, which then refined the lowest. All structures are closed shells, so no path by way of radicals, or of the solid's own electrons and holes, was searched.", "structures_and_vibrations": "B3LYP-D4 in PySCF, in a C-PCM continuum of water with SMD's radii (but at least 2 Å for metals), then converged the lowest candidates, followed each saddle downhill to both its ends by relaxations in short steps, and gave the vibrations, by differences of its forces. Its basis is def2-SVP on H to F, and def2-TZVP on heavier atoms without the main groups' f functions, with diffuse functions on N, chalcogens and halogens. Every structure, vibration and energy here is from DFT or beyond. ", "energies": "Final energies are single points by PySCF, in the def2-TZVPD basis with density fitting, in SMD's continuum of water at 25 °C, with SMD18's radii for Br and I and at least 2 Å for each metal. Elements past Kr have def2's scalar-relativistic core potentials, and there is no other relativity, no spin–orbit coupling and no counterpoise correction. The second continuum is C-PCM, with 1.2 times the van der Waals radii (1.32 Å for H, and at least 2.4 Å for metals) and no surface tensions. The values in a vacuum are on the same structures. There most ions with two or more negative charges don't bind their last electrons, which only the basis holds in. CCSD(T) is a composite estimate of its basis limit in a vacuum, with ωB97M-V's solvation energy added: Hartree–Fock in quadruple zeta, MP2's correlation extrapolated from triple and quadruple zeta (both by PySCF), and Psi4's DLPNO-CCSD(T) less its local MP2 in triple zeta, with its normal cut-offs, but for a tight one on pairs and looser ones on triples. The bases are jun-cc-pV(n+d)Z for H, B to F and Al to Cl, cc-pwCVnZ for the d block, and aug-cc-pwCVnZ less its highest diffuse shell for the heavier p block, with core potentials from Cu on. The d block's outer cores and the heavier p block's d shells are correlated, and other cores are frozen. On 14 small reactions of ours, the local approximation was 0.014 eV (0.6% of their mean size) from canonical CCSD(T) on average, and at most 0.04 eV (3%), and bound every complex a little too weakly.", "charges_and_bond_orders": "Charges, Wiberg's bond orders (both in intrinsic atomic orbitals) and frontier levels are ωB97M-V's in SMD. Atoms are numbered by their lines in that point's own structure, and angles are in degrees.", "free_energies": "A free energy adds to each method's energy the zero-point and thermal terms of a rigid rotor and harmonic oscillator, with Grimme's free-rotor entropy for soft modes, at 1 mol/L. Each state is the lowest arrangement that was found for it, with no symmetry number or entropy of conformers, so values are for one bond. Changes of conformer and of hydrogen bonds, the moves of protons away from an intermediate's centre or within the reactants' and products' complexes, and a metal's uptake of water are all taken to be fast.", "barriers_and_rates": "The barrier is the largest rise in free energy along the path, from the separate reactants, their complex, or any intermediate that is reached before that rise's top. B3LYP-D4, with estimated thermal terms, judges which minima off the path are so reached. But where such a minimum seemed deep enough to raise the barrier, and its way in lay within about 30 kJ/mol of that top, ωB97M-V at 25 °C settles it for all methods. Every method's barrier is along the path that is lowest by ωB97M-V, which needn't be its own lowest. Rates are Eyring's, with no tunnelling or recrossing. The continuum is that of pure water at 25 °C at every temperature, which is a rough stand-in for a hot or concentrated bath, and its own entropy is counted in the energy. Bringing molecules together costs a gas's entropy here, so a barrier from the separate reactants probably grows too fast with temperature, by roughly 15 kJ/mol in 100 K, and these rates give no reliable activation energy."}, "known_errors": "These calculations missed their check against measurements, in every method. On 31 measured rates of molecules in water, ωB97M-V's barriers are 13 kJ/mol (17%) off on average, which is over a hundredfold in rate. It orders 49 of 53 clearly different pairs of molecules' rates rightly, but its differences are about as far off as the measured ones are large. Against 19 etch rates of Si, Ge and their compounds, each taken as one site's barrier, it's 27 kJ/mol (30%) off, and orders only 16 of 21 clear pairs rightly, so it doesn't predict selectivities. Its 22 activation energies are 30 kJ/mol (51%) too low on average. No molecule tested an oxidation, fluoride's attack on Si, or any bond of Si or Ge but Si–O, and nothing tested HfO₂, ZrO₂, a low-k film or any III–V compound but AlN. For Si–Si and Si–H bonds, ωB97M-V's barriers are 4 kJ/mol (5%) off on average against five etch rates of silicon, in baths with no oxidant. Water's own path also runs in such a bath, so a barrier above water's doesn't mean that this etchant slows the step. In our own tests, three new searches in place of the one, with an earlier and less thorough way of following them up, moved 102 barriers by 4 kJ/mol (6%) on average, 13 of them by over 10, and by at most 26. Converging and vibrating the structures again in a triple-zeta basis on every atom moved 21 smaller cases' barriers by 1.2 kJ/mol (1.4%) on average, and by at most 4. The forces leave out the grid's response. Adding it, on a finer grid, moved 34 structures' free energies by 0.3 kJ/mol on average (0.4% of a typical barrier), and by at most 3.", "separate_reactants": {"about": "The zero of every level is the cluster alone at 1 mol/L, and the etchant together with its waters at 1 mol/L, each in the continuum.", "cluster": {"centre": "Si8", "centre's_charge": 0.04, "centre's_neighbours": [{"atoms": "Si8–H21", "group": "H, which leaves", "length_ang": 1.489, "bond_order": 0.96, "charge": -0.08}, {"atoms": "Si8–Si4", "group": "SiH(Si)(Si)", "length_ang": 2.376, "bond_order": 0.98, "charge": 0.05, "angle_from_the_leaving_atom": 114}, {"atoms": "Si8–Si7", "group": "SiH₂(Si)", "length_ang": 2.353, "bond_order": 0.99, "charge": 0.24, "angle_from_the_leaving_atom": 114}, {"atoms": "Si8–Si9", "group": "SiH₂(Si)", "length_ang": 2.353, "bond_order": 0.99, "charge": 0.24, "angle_from_the_leaving_atom": 114}], "highest_filled_eV": -8.945, "lowest_empty_eV": 0.28}, "etchant_with_its_waters": {"molecules": "H₃PO₄ + 4 H₂O", "highest_filled_eV": -11.133}}, "mechanism": "associative: the centre takes a new group, and the bond breaks afterwards", "lowest_path_found": [{"point": "the reactants' complex", "molecules": "Si₉H₁₄ + H₃PO₄ + 4 H₂O", "free_energy_at_25_C_kJ_per_mol": {"ωB97M-V": 20.1, "PBE0-D3(BJ)": 19.4, "r²SCAN-D4": 21.1, "LC-ωPBE-D3(BJ)": 17.0, "ωB97M-V in C-PCM": 29.0}, "energy_without_thermal_terms_by_ωB97M-V_kJ_per_mol": -31.8, "centre": "Si8", "centre's_charge": 0.05, "centre's_neighbours": [{"atoms": "Si8–H9", "group": "H, which leaves", "length_ang": 1.485, "bond_order": 0.96, "charge": -0.07}, {"atoms": "Si8–Si4", "group": "SiH(Si)(Si)", "length_ang": 2.372, "bond_order": 0.98, "charge": 0.05, "angle_from_the_leaving_atom": 114}, {"atoms": "Si8–Si7", "group": "SiH₂(Si)", "length_ang": 2.355, "bond_order": 0.99, "charge": 0.24, "angle_from_the_leaving_atom": 113}, {"atoms": "Si8–Si10", "group": "SiH₂(Si)", "length_ang": 2.352, "bond_order": 0.99, "charge": 0.24, "angle_from_the_leaving_atom": 115}], "imaginary_modes_counted_as_real_per_cm": ["7i"]}, {"point": "held point 1", "what": "No clearly lower saddle was found for this part, in which Si8–O17 forms, while H33 moves from O17 to O11 and H39 moves from O11 to O16. So B3LYP-D4 held that bond at a series of lengths, and relaxed each structure from its neighbour, starting from an arrangement that the learned potential had searched for. All of that scan lies under a minimum with the bond whole, in another arrangement, so this is that minimum, with the bond held. Any barrier between the two arrangements isn't counted.", "scan's_lengths_ang": [1.81, 1.96, 2.12, 2.28, 2.46], "scan's_B3LYP-D4_energies_above_a_minimum_with_the_bond_whole_kJ_per_mol": [-14.1, -15.3, -13.3, -13.6, -84.5], "free_energy_at_25_C_kJ_per_mol": {"ωB97M-V": 138.1, "PBE0-D3(BJ)": 121.8, "r²SCAN-D4": 118.3, "LC-ωPBE-D3(BJ)": 139.5, "ωB97M-V in C-PCM": 146.8}, "energy_without_thermal_terms_by_ωB97M-V_kJ_per_mol": 92.3, "note": "By ωB97M-V, with the thermal terms, it lies under a neighbouring minimum, and so is no barrier from that side.", "centre": "Si8", "centre's_charge": 0.48, "centre's_neighbours": [{"atoms": "Si8–H9", "group": "H, which leaves", "length_ang": 1.593, "bond_order": 0.59, "charge": -0.29}, {"atoms": "Si8–Si4", "group": "SiH(Si)(Si)", "length_ang": 2.384, "bond_order": 0.92, "charge": 0.0, "angle_from_the_leaving_atom": 88}, {"atoms": "Si8–Si7", "group": "SiH₂(Si)", "length_ang": 2.38, "bond_order": 0.92, "charge": 0.19, "angle_from_the_leaving_atom": 89}, {"atoms": "Si8–Si10", "group": "SiH₂(Si)", "length_ang": 2.497, "bond_order": 0.73, "charge": 0.03, "angle_from_the_leaving_atom": 174}, {"atoms": "Si8–O17", "group": "OH", "length_ang": 1.772, "bond_order": 0.55, "charge": -0.81, "hydrogen_bonds_accepted": 2, "angle_from_the_leaving_atom": 83}], "other_imaginary_modes_counted_as_real_per_cm": ["23i"]}, {"point": "intermediate 1", "what": "an adduct", "molecules": "Si₉H₁₅O⁻ + H₃PO₄ + H₃O⁺ + 2 H₂O", "free_energy_at_25_C_kJ_per_mol": {"ωB97M-V": 141.4, "PBE0-D3(BJ)": 125.1, "r²SCAN-D4": 121.6, "LC-ωPBE-D3(BJ)": 142.8, "ωB97M-V in C-PCM": 150.1}, "energy_without_thermal_terms_by_ωB97M-V_kJ_per_mol": 92.3, "centre": "Si8", "centre's_charge": 0.48, "centre's_neighbours": [{"atoms": "Si8–H9", "group": "H, which leaves", "length_ang": 1.593, "bond_order": 0.59, "charge": -0.29}, {"atoms": "Si8–Si4", "group": "SiH(Si)(Si)", "length_ang": 2.384, "bond_order": 0.92, "charge": 0.0, "angle_from_the_leaving_atom": 88}, {"atoms": "Si8–Si7", "group": "SiH₂(Si)", "length_ang": 2.38, "bond_order": 0.92, "charge": 0.19, "angle_from_the_leaving_atom": 89}, {"atoms": "Si8–Si10", "group": "SiH₂(Si)", "length_ang": 2.497, "bond_order": 0.73, "charge": 0.03, "angle_from_the_leaving_atom": 174}, {"atoms": "Si8–O17", "group": "OH", "length_ang": 1.772, "bond_order": 0.55, "charge": -0.81, "hydrogen_bonds_accepted": 2, "angle_from_the_leaving_atom": 83}], "imaginary_modes_counted_as_real_per_cm": ["23i"]}, {"point": "saddle 1", "what": "Between the two ends of its descents, Si8–H9 breaks, H35 moves from O12 to H9 and H36 moves from O19 to O14.", "unstable_mode_per_cm": "935i", "that_mode_mostly_changes": ["H9–H35", "O12–H35", "Si8–H9"], "free_energy_at_25_C_kJ_per_mol": {"ωB97M-V": 148.3, "PBE0-D3(BJ)": 128.7, "r²SCAN-D4": 120.2, "LC-ωPBE-D3(BJ)": 146.9, "ωB97M-V in C-PCM": 159.3}, "energy_without_thermal_terms_by_ωB97M-V_kJ_per_mol": 99.6, "centre": "Si8", "centre's_charge": 0.51, "centre's_neighbours": [{"atoms": "Si8–H9", "group": "H, which leaves", "length_ang": 1.743, "bond_order": 0.39, "charge": -0.3}, {"atoms": "Si8–Si4", "group": "SiH(Si)(Si)", "length_ang": 2.373, "bond_order": 0.92, "charge": 0.01, "angle_from_the_leaving_atom": 84}, {"atoms": "Si8–Si7", "group": "SiH₂(Si)", "length_ang": 2.364, "bond_order": 0.93, "charge": 0.2, "angle_from_the_leaving_atom": 83}, {"atoms": "Si8–Si10", "group": "SiH₂(Si)", "length_ang": 2.453, "bond_order": 0.78, "charge": 0.07, "angle_from_the_leaving_atom": 177}, {"atoms": "Si8–O17", "group": "OH", "length_ang": 1.74, "bond_order": 0.61, "charge": -0.82, "hydrogen_bonds_accepted": 2, "angle_from_the_leaving_atom": 82}], "other_changing_bonds": [{"atoms": "H9–H35", "length_ang": 1.106, "bond_order": 0.28}, {"atoms": "O12–H35", "length_ang": 1.128, "bond_order": 0.52}, {"atoms": "O14–H36", "length_ang": 1.445, "bond_order": 0.23}, {"atoms": "O19–H36", "length_ang": 1.053, "bond_order": 0.6}]}, {"point": "the products' complex", "molecules": "Si₉H₁₄O + H₃PO₄ + H₂ + 3 H₂O", "free_energy_at_25_C_kJ_per_mol": {"ωB97M-V": -6.0, "PBE0-D3(BJ)": -3.6, "r²SCAN-D4": -9.0, "LC-ωPBE-D3(BJ)": -5.8, "ωB97M-V in C-PCM": -1.4}, "energy_without_thermal_terms_by_ωB97M-V_kJ_per_mol": -44.7, "centre": "Si8", "centre's_charge": 0.51, "centre's_neighbours": [{"atoms": "Si8–H9", "group": "H₂, which leaves", "length_ang": 4.222, "bond_order": 0, "charge": 0.01}, {"atoms": "Si8–Si4", "group": "SiH(Si)(Si)", "length_ang": 2.381, "bond_order": 0.93, "charge": 0.0}, {"atoms": "Si8–Si7", "group": "SiH₂(Si)", "length_ang": 2.351, "bond_order": 0.97, "charge": 0.21}, {"atoms": "Si8–Si10", "group": "SiH₂(Si)", "length_ang": 2.352, "bond_order": 0.96, "charge": 0.21}, {"atoms": "Si8–O11", "group": "OH", "length_ang": 1.685, "bond_order": 0.72, "charge": -0.83, "hydrogen_bonds_accepted": 2}]}], "barrier": {"at_25_C_kJ_per_mol": {"ωB97M-V": 148.3, "PBE0-D3(BJ)": 128.7, "r²SCAN-D4": 121.6, "LC-ωPBE-D3(BJ)": 146.9, "ωB97M-V in C-PCM": 159.3}, "range_over_the_methods_kJ_per_mol": 37.7, "that_range_as_percent_of_ωB97M-V's_barrier": 25, "by_ωB97M-V_it_runs": "from the separate reactants to saddle 1", "its_parts_by_ωB97M-V_kJ_per_mol": {"energy_in_a_vacuum": 80.7, "the_continuum": 18.8, "zero_point_energy": -10.1, "thermal_enthalpy": -1.9, "minus_T_times_entropy": 60.8}, "the_same_rise_by_the_structures'_B3LYP-D4_kJ_per_mol": 153.9}, "rates": [{"celsius": 25, "barrier_by_ωB97M-V_kJ_per_mol": 148.3, "log10_of_the_rate_per_second_with_1_mol_per_L_of_etchant": {"ωB97M-V": -13.2, "PBE0-D3(BJ)": -9.8, "r²SCAN-D4": -8.5, "LC-ωPBE-D3(BJ)": -12.9, "ωB97M-V in C-PCM": -15.1}, "log10_of_the_dilute_rate_constant_from_the_separate_reactants_by_ωB97M-V_L_per_mol_s": -13.2}, {"celsius": 80, "barrier_by_ωB97M-V_kJ_per_mol": 160.3, "log10_of_the_rate_per_second_with_1_mol_per_L_of_etchant": {"ωB97M-V": -10.8, "PBE0-D3(BJ)": -7.9, "r²SCAN-D4": -6.7, "LC-ωPBE-D3(BJ)": -10.6, "ωB97M-V in C-PCM": -12.5}}, {"celsius": 160, "barrier_by_ωB97M-V_kJ_per_mol": 177.8, "log10_of_the_rate_per_second_with_1_mol_per_L_of_etchant": {"ωB97M-V": -8.5, "PBE0-D3(BJ)": -6.1, "r²SCAN-D4": -5.1, "LC-ωPBE-D3(BJ)": -8.3, "ωB97M-V in C-PCM": -9.8}}], "another_path": {"mechanism": "direct: no adduct of the new group was found to lie on the path", "points": ["the reactants' complex", {"point": "saddle 2", "what": "Between the two ends of its descents, Si8–O17 forms, Si8–H9 breaks, H35 moves from O12 to H9 and H39 moves from O17 to O16.", "unstable_mode_per_cm": "820i", "that_mode_mostly_changes": ["H9–H35", "O12–H35"], "free_energy_at_25_C_kJ_per_mol": {"ωB97M-V": 155.0, "PBE0-D3(BJ)": 137.3, "r²SCAN-D4": 129.1, "LC-ωPBE-D3(BJ)": 153.2, "ωB97M-V in C-PCM": 154.7}, "energy_without_thermal_terms_by_ωB97M-V_kJ_per_mol": 106.8, "centre": "Si8", "centre's_charge": 0.47, "centre's_neighbours": [{"atoms": "Si8–H9", "group": "H, which leaves", "length_ang": 1.828, "bond_order": 0.36, "charge": -0.31}, {"atoms": "Si8–Si4", "group": "SiH(Si)(Si)", "length_ang": 2.368, "bond_order": 0.93, "charge": 0.04, "angle_from_the_leaving_atom": 80}, {"atoms": "Si8–Si7", "group": "SiH₂(Si)", "length_ang": 2.355, "bond_order": 0.95, "charge": 0.2, "angle_from_the_leaving_atom": 87}, {"atoms": "Si8–Si10", "group": "SiH₂(Si)", "length_ang": 2.421, "bond_order": 0.82, "charge": 0.11, "angle_from_the_leaving_atom": 175}, {"atoms": "Si8–O17", "group": "OH₂", "length_ang": 1.78, "bond_order": 0.55, "charge": -0.7, "hydrogen_bonds_accepted": 0, "angle_from_the_leaving_atom": 81}], "other_changing_bonds": [{"atoms": "H9–H35", "length_ang": 1.096, "bond_order": 0.31}, {"atoms": "O12–H35", "length_ang": 1.135, "bond_order": 0.51}, {"atoms": "O16–H39", "length_ang": 1.56, "bond_order": 0.17}, {"atoms": "O17–H39", "length_ang": 1.023, "bond_order": 0.65}]}, "the products' complex"], "barrier_at_25_C_kJ_per_mol": {"ωB97M-V": 155.0, "PBE0-D3(BJ)": 137.3, "r²SCAN-D4": 129.1, "LC-ωPBE-D3(BJ)": 153.2, "ωB97M-V in C-PCM": 154.7}}, "net_reaction": {"about": "That bond's reaction with the neutral reagent, between separate molecules in the continuum with no explicit water, each at 1 mol/L but for water, which is pure. Against eight measured equilibria, ωB97M-V's net reactions are 28 kJ/mol (109%) too favourable for the four in which HF replaces a borate's OH, and 6 (47%) off on average for the rest.", "smiles": "O + [SiH2]1[SiH]2[SiH2][SiH]3[SiH2][SiH]1[SiH2][SiH]3[SiH2]2 >> O[Si]12[SiH2][SiH]3[SiH2][SiH]([SiH2][SiH]1[SiH2]3)[SiH2]2 + [H][H]", "free_energy_at_25_C_kJ_per_mol": {"ωB97M-V": -37.0, "PBE0-D3(BJ)": -30.8, "r²SCAN-D4": -42.4, "LC-ωPBE-D3(BJ)": -33.1, "CCSD(T)": -34.0, "ωB97M-V in C-PCM": -44.4}, "energy_without_thermal_terms_by_ωB97M-V_kJ_per_mol": -24.1}, "other_saddles_or_held_points": {"about": "These are the structures' own B3LYP-D4 energies, with no thermal terms, above the reactants' complex. None is on the paths above.", "list": [{"between": ["intermediate 1", "a side reaction's product"], "is_a_saddle": true, "energy_kJ_per_mol": 149.0, "changing_bonds_ang": ["Si–Si 3.30"]}]}, "starts_in_the_search": 8752, "series": ["Si–H on cages cut from silicon, in which what changes is the site", "Si–H on the dimer of a nine-atom cage cut from Si(100) and capped with H with each etchant"], "structures_ang": {"the separate cluster": ["Si 0.179 0.973 -2.211", "Si -1.474 -0.580 -1.582", "Si -2.588 0.202 0.332", "Si -0.836 0.200 1.903", "Si 0.384 2.157 1.434", "Si 1.636 1.467 -0.430", "Si 2.528 -0.532 0.420", "Si 0.584 -1.581 1.232", "Si -0.446 -2.489 -0.679", "H 0.963 0.425 -3.353", "H -0.476 2.228 -2.677", "H -2.379 -0.870 -2.729", "H -3.673 -0.747 0.709", "H -3.185 1.555 0.165", "H -1.294 0.101 3.315", "H 1.299 2.521 2.551", "H -0.507 3.316 1.160", "H 2.668 2.452 -0.860", "H 3.221 -1.360 -0.605", "H 3.495 -0.233 1.513", "H 0.843 -2.577 2.307", "H 0.540 -3.127 -1.593", "H -1.480 -3.500 -0.323"], "the reactants' complex": ["Si -2.990 -0.149 -3.827", "Si -0.769 0.382 -3.255", "Si 0.150 -1.426 -2.070", "Si -1.171 -1.397 -0.124", "Si -3.157 -2.478 -0.779", "Si -4.254 -0.754 -1.937", "Si -4.092 0.942 -0.321", "Si -1.794 0.871 0.186", "H -1.480 1.410 1.533", "Si -0.789 2.040 -1.591", "O 4.800 -0.852 2.363", "O 1.215 2.517 2.256", "P 1.813 1.075 2.178", "O 1.831 0.454 0.824", "O 0.909 0.318 3.215", "O 3.261 1.211 2.791", "O 1.288 -2.250 3.245", "O 2.787 -2.073 0.970", "O 2.151 4.288 0.612", "H -2.993 -1.272 -4.806", "H -3.625 1.025 -4.491", "H 0.000 0.760 -4.474", "H 1.595 -1.200 -1.802", "H 0.011 -2.717 -2.799", "H -0.533 -2.020 1.063", "H -3.979 -2.896 0.392", "H -2.894 -3.683 -1.613", "H -5.653 -1.084 -2.333", "H -4.934 0.594 0.858", "H -4.518 2.280 -0.816", "H 0.597 2.487 -1.289", "H -1.587 3.235 -1.980", "H 3.883 0.426 2.617", "H 4.222 -1.416 1.795", "H 1.603 3.195 1.607", "H 2.766 -2.614 0.166", "H 1.034 -0.694 3.240", "H 0.448 -2.709 3.087", "H 1.804 -2.367 2.409", "H 2.397 -1.193 0.734", "H 5.571 -0.637 1.815", "H 1.954 4.021 -0.301", "H 3.119 4.351 0.651"], "held point 1": ["Si 0.539 -2.089 -4.399", "Si -1.036 -0.356 -4.208", "Si 0.151 1.649 -3.942", "Si 1.076 1.282 -1.817", "Si 2.937 -0.114 -2.170", "Si 1.899 -2.195 -2.485", "Si 0.436 -2.278 -0.645", "Si -0.355 -0.043 -0.444", "H 0.681 0.187 0.744", "Si -2.155 -0.406 -2.137", "O -0.908 3.198 1.467", "O 0.957 0.648 3.069", "P -0.219 0.203 4.016", "O -0.602 1.317 4.937", "O 0.243 -1.012 4.878", "O -1.377 -0.326 3.107", "O -1.510 0.627 0.721", "O 0.952 -3.124 3.563", "O -1.225 3.522 3.923", "H 1.374 -1.887 -5.619", "H -0.162 -3.396 -4.566", "H -1.919 -0.363 -5.413", "H -0.790 2.807 -3.943", "H 1.176 1.905 -4.994", "H 1.471 2.549 -1.130", "H 3.821 -0.168 -0.970", "H 3.784 0.302 -3.324", "H 2.852 -3.339 -2.594", "H 1.178 -2.721 0.576", "H -0.626 -3.299 -0.885", "H -2.916 -1.692 -2.012", "H -3.224 0.646 -2.260", "H 0.021 3.337 1.224", "H -1.112 2.263 1.210", "H 0.865 0.424 2.083", "H -0.985 2.609 4.379", "H 0.512 -1.846 4.357", "H -2.428 0.677 0.403", "H -1.472 0.078 2.172", "H 0.231 -3.774 3.529", "H 1.129 -2.903 2.632", "H -2.166 3.708 4.093", "H -1.097 3.392 2.877"], "intermediate 1": ["Si 0.539 -2.089 -4.399", "Si -1.036 -0.356 -4.208", "Si 0.151 1.649 -3.942", "Si 1.076 1.282 -1.817", "Si 2.937 -0.114 -2.170", "Si 1.899 -2.195 -2.485", "Si 0.436 -2.278 -0.645", "Si -0.355 -0.043 -0.444", "H 0.681 0.187 0.744", "Si -2.155 -0.406 -2.137", "O -0.908 3.198 1.467", "O 0.957 0.648 3.069", "P -0.219 0.203 4.016", "O -0.602 1.317 4.937", "O 0.243 -1.012 4.878", "O -1.377 -0.326 3.107", "O -1.510 0.627 0.721", "O 0.952 -3.124 3.563", "O -1.225 3.522 3.923", "H 1.374 -1.887 -5.619", "H -0.162 -3.396 -4.566", "H -1.919 -0.363 -5.413", "H -0.790 2.807 -3.943", "H 1.176 1.905 -4.994", "H 1.471 2.549 -1.130", "H 3.821 -0.168 -0.970", "H 3.784 0.302 -3.324", "H 2.852 -3.339 -2.594", "H 1.178 -2.721 0.576", "H -0.626 -3.299 -0.885", "H -2.916 -1.692 -2.012", "H -3.224 0.646 -2.260", "H 0.021 3.337 1.224", "H -1.112 2.263 1.210", "H 0.865 0.424 2.083", "H -0.985 2.609 4.379", "H 0.512 -1.846 4.357", "H -2.428 0.677 0.403", "H -1.472 0.078 2.172", "H 0.231 -3.774 3.529", "H 1.129 -2.903 2.632", "H -2.166 3.708 4.093", "H -1.097 3.392 2.877"], "saddle 1": ["Si 0.900 -1.601 -4.482", "Si -1.076 -0.360 -4.177", "Si -0.443 1.724 -3.309", "Si 0.324 1.043 -1.197", "Si 2.503 0.221 -1.517", "Si 2.059 -1.884 -2.455", "Si 0.465 -2.792 -0.985", "Si -0.840 -0.891 -0.465", "H 0.218 -0.797 0.917", "Si -2.371 -1.133 -2.366", "O -1.728 -2.455 3.001", "O 0.570 0.391 2.776", "P -0.683 0.788 3.617", "O -0.445 1.968 4.501", "O -1.108 -0.438 4.497", "O -1.853 1.093 2.605", "O -2.053 -0.819 0.780", "O 2.343 2.434 2.136", "O 1.170 3.775 3.906", "H 1.763 -0.914 -5.487", "H 0.576 -2.948 -5.035", "H -1.799 -0.269 -5.479", "H -1.626 2.626 -3.202", "H 0.597 2.434 -4.106", "H 0.285 2.129 -0.174", "H 3.240 0.073 -0.231", "H 3.326 1.087 -2.407", "H 3.273 -2.725 -2.672", "H 1.101 -3.400 0.218", "H -0.293 -3.873 -1.680", "H -2.870 -2.518 -2.636", "H -3.596 -0.266 -2.368", "H -0.970 -3.042 2.849", "H -1.855 -1.973 2.150", "H 0.383 -0.221 1.847", "H 0.450 3.055 4.179", "H -1.336 -1.280 3.962", "H -2.967 -0.883 0.453", "H -1.993 0.389 1.898", "H 1.775 1.636 2.241", "H 2.174 2.750 1.234", "H 0.702 4.547 3.541", "H 1.706 3.318 3.126"], "the products' complex": ["Si 1.027 4.457 -1.520", "Si 2.483 3.305 -0.074", "Si 3.514 1.558 -1.259", "Si 1.654 0.202 -1.749", "Si 0.646 1.238 -3.606", "Si -0.502 3.003 -2.562", "Si -1.653 1.788 -0.913", "Si 0.127 0.582 0.038", "H 3.468 -1.858 0.886", "Si 1.249 2.055 1.489", "O -0.460 -0.826 0.755", "O -3.836 -2.537 0.202", "P -3.858 -1.991 1.682", "O -2.922 -0.719 1.731", "O -3.226 -3.090 2.611", "O -5.228 -1.644 2.109", "O 0.894 -2.174 2.591", "O -1.402 -2.982 -0.657", "O -0.987 -4.130 1.871", "H 1.830 5.160 -2.560", "H 0.276 5.491 -0.753", "H 3.441 4.255 0.558", "H 4.211 2.014 -2.492", "H 4.502 0.864 -0.390", "H 1.976 -1.237 -1.952", "H 1.642 1.685 -4.617", "H -0.332 0.337 -4.278", "H -1.401 3.763 -3.475", "H -2.636 0.866 -1.548", "H -2.364 2.633 0.083", "H 2.180 1.317 2.387", "H 0.320 2.864 2.323", "H -0.961 -2.165 -0.325", "H 0.101 -1.291 1.440", "H -2.927 -2.736 -0.191", "H -1.988 -0.815 1.380", "H -1.023 -3.971 0.904", "H 1.840 -2.246 2.384", "H 0.851 -1.787 3.480", "H -1.192 -3.052 -1.601", "H 3.261 -1.158 1.105", "H -2.326 -3.496 2.329", "H -0.271 -3.535 2.185"], "saddle 2": ["Si 1.397 -1.333 -4.190", "Si -0.550 -0.014 -4.150", "Si 0.120 2.228 -3.974", "Si 1.021 2.184 -1.804", "Si 3.179 1.266 -2.009", "Si 2.695 -1.018 -2.253", "Si 1.237 -1.422 -0.456", "Si -0.079 0.530 -0.514", "H 1.056 1.210 0.748", "Si -1.730 -0.216 -2.120", "O -3.528 -0.202 0.879", "O 1.792 0.872 2.828", "P 0.681 0.429 3.811", "O 0.992 1.121 5.205", "O 0.856 -1.069 4.203", "O -0.691 0.751 3.285", "O -1.256 0.881 0.775", "O -0.711 -2.773 3.133", "O -2.783 -0.998 3.345", "H 2.196 -0.999 -5.404", "H 1.031 -2.775 -4.289", "H -1.362 -0.301 -5.368", "H -1.062 3.131 -4.066", "H 1.106 2.657 -5.005", "H 1.022 3.506 -1.117", "H 4.006 1.496 -0.792", "H 3.921 1.826 -3.173", "H 3.900 -1.896 -2.290", "H 1.961 -1.594 0.832", "H 0.439 -2.658 -0.697", "H -2.237 -1.608 -1.930", "H -2.938 0.656 -2.262", "H -4.263 0.432 0.866", "H -3.457 -0.523 1.815", "H 1.431 1.044 1.765", "H 1.061 2.091 5.170", "H 0.249 -1.755 3.728", "H -2.218 0.472 0.743", "H -0.965 0.895 1.755", "H -1.567 -2.279 3.153", "H -0.529 -2.943 2.196", "H -3.327 -1.000 4.148", "H -2.093 -0.302 3.477"]}, "run_times": ["search by a learned potential (OrbMol-v2) plus a model of solvation (43 atoms): 828 s on 32 vCPUs (AMD EPYC).", "convergence of saddles, with the descents to their ends, by B3LYP-D4 in C-PCM water, in PySCF, 5 runs (43 atoms): 3,787 to 26,693 s each on 32 vCPUs (AMD EPYC, Intel Xeon).", "convergence of saddles, with the descents to their ends, by B3LYP-D4 in C-PCM water, in PySCF, with no result as it passed its time limit: 28,804 s on 32 vCPUs (Intel Xeon).", "relaxation of the lowest candidates by B3LYP-D4 in C-PCM water, in PySCF, 4 runs (43 atoms): 181 to 3,053 s each on 32 vCPUs (AMD EPYC, Intel Xeon).", "vibrations by B3LYP-D4 in C-PCM water, in PySCF, 17 runs (23 to 43 atoms): 396 to 2,608 s each on 32 vCPUs (AMD EPYC, Intel Xeon).", "def2-TZVPD single points in PySCF, in four functionals in SMD water, and in ωB97M-V also in C-PCM and a vacuum, 8 runs (43 atoms): 1,285 to 1,754 s each on 16 vCPUs (AMD EPYC, Intel Xeon).", "search by a learned potential (OrbMol-v2) plus a model of solvation, 5 runs (20 to 43 atoms): 33 to 1,227 s each on 16 vCPUs (AMD EPYC, Intel Xeon).", "relaxed scan of a bond by B3LYP-D4 in C-PCM water, in PySCF (43 atoms): 1,002 s on 32 vCPUs (AMD EPYC).", "relaxation of the lowest candidates by B3LYP-D4 in C-PCM water, in PySCF, 2 runs (23 to 24 atoms): 46 to 134 s each on 16 vCPUs (AMD EPYC).", "relaxation of the lowest candidates by B3LYP-D4 in C-PCM water, in PySCF, 2 runs (20 atoms): 146 to 182 s each on 8 vCPUs (AMD EPYC).", "vibrations by B3LYP-D4 in C-PCM water, in PySCF, 2 runs (20 atoms): 343 to 352 s each on 16 vCPUs (AMD EPYC, Intel Xeon).", "def2-TZVPD single points in PySCF, in four functionals in SMD water, and in ωB97M-V also in C-PCM and a vacuum, 6 runs (2 to 24 atoms): 5 to 795 s each on 4 vCPUs (AMD EPYC, Intel Xeon).", "search by a learned potential (OrbMol-v2) plus a model of solvation, 2 runs (2 to 3 atoms): 10 to 13 s each on 4 vCPUs (AMD EPYC).", "relaxation of the lowest candidates by B3LYP-D4 in C-PCM water, in PySCF, 2 runs (2 to 3 atoms): 12 to 17 s each on 4 vCPUs (AMD EPYC).", "vibrations by B3LYP-D4 in C-PCM water, in PySCF, 2 runs (2 to 3 atoms): 4 to 7 s each on 4 vCPUs (AMD EPYC)."]}